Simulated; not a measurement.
{"molecule": "VO2F", "what": "How fluorodioxovanadium ionises, takes up an electron and breaks into ions, in the gas", "formula": "FO2V", "about": "Each species is calculated as one molecule in vacuum, in its lowest form found. Molecules are chosen to fill series, and some have never been made.", "series": ["The ions of MO2F, in the gas", "The ions of VO2X, in the gas", "The ions of VOₙF, in the gas", "Ions by the loss of O from MO2F, in the gas", "Ions by the loss of O from VO2X, in the gas", "Ions by the loss of F from MO2F, in the gas", "Ions by the loss of X from VO2X, in the gas", "Ions by the loss of F from VOₙF, in the gas"], "method": {"program": "PySCF 2.15.1, with density fitting. Our own code converges most of its orbitals, by direct minimisation, moves the atoms, and does some of its sums in a faster order.", "structures": "Relaxed in ωB97X-D3(BJ) and def2-TZVP (def2-SVP on C and H past 12 atoms), with core potentials beyond Kr, and with diffuse s and p functions for an anion. Differences of its forces gave the harmonic vibrations. Hirshfeld's charges and spins rest on spherical, spin-restricted Hartree–Fock atoms in their ground configurations, with fractional fillings.", "search": "A neutral's shapes, conformers and spins were searched with the learned potential OrbMol-v2, and then with DFT. Each ion was relaxed in its likely spins, first in def2-SVP, from the neutral's structure, from forms that the potential proposed and, with up to 8 atoms, from stretched and bent ones. It's the lowest form that any start reached, even if its bonds changed. Other isomers weren't searched for, and may lie lower.", "energies": "Differences of single points on those structures, with all electrons and scalar relativity (X2C), in x2c-TZVPPall with diffuse s, p and d functions (on H, x2c-TZVPall with a diffuse s). Each electronic state is the lowest found in ωB97X-D3(BJ), and the other methods start from it. Open shells are unrestricted, and so is a singlet where that was found to lower it. The main method is ωB97M-V, whose VV10 term is added after convergence, and B2GP-PLYP is a double hybrid. Each species has the spin that is lowest in ωB97M-V, unless all three other functionals put another lower. PBE0, and r²SCAN more so, tend to spread a hole or an extra electron too widely, which makes such ions too stable. An anion counts only if it holds its electron, in ωB97M-V and at its own structure, since the energy of one that doesn't depends on the basis.", "CCSD(T)": "On BHandHLYP's determinant of the same state, in x2c-QZVPPall with diffuse s to f functions (on H, x2c-TZVPPall with diffuse s and p). The empty orbitals are cut to the natural ones with fillings over about 10⁻⁴, and MP2 adds the rest. The valence is correlated, with the outer core of groups 1 to 12 and the filled d shell of groups 13 and 14. It isn't extrapolated to a complete basis.", "shared_terms": "Every method's value includes the same spin–orbit shift, from two-component X2C with Boettger's screening, in a split-valence basis, with 30% exact and 70% non-collinear Slater exchange, whose spin part is scaled where a transition metal's spin would otherwise change. In tests that scaling itself lowered a state by up to 0.14 eV (2% of an ionisation energy), and which states had it isn't recorded. The shift can also miss much of a degenerate level's lowering, which matters most in small radicals of heavy metals. Adiabatic values and thresholds are for 0 K, with the same unscaled zero-point energies. Vertical ones have none. An affinity is positive where the anion lies below the neutral."}, "checks_against_measurements": ["On 24 measured vertical ionisation energies of transition metals' compounds (d⁰ and d¹⁰ halides and oxides, metallocenes and two carbonyls), ωB97M-V is off by a mean of 0.22 eV (2.3%), which passes the limit of 5% that was set beforehand, as do its trends. It had no case like this one, so this counts as unchecked.", "On 23 measured adiabatic ionisation energies of transition metals' compounds (small oxides, carbonyls, Cp compounds and three monofluorides), ωB97M-V is off by a mean of 0.22 eV (2.9%), which passes the limit of 5% that was set beforehand, as do its trends. It had no case like this one, so this counts as unchecked.", "On 36 measured adiabatic electron affinities of transition metals' compounds (mostly oxides and carbonyls, with only two halides), ωB97M-V is off by a mean of 0.20 eV (9.8%), which passes the limit of 12% that was set beforehand, as do its trends. It had no case like this one, so this counts as unchecked.", "On 14 measured vertical detachment energies (two thirds of them of metal halides' closed-shell anions), ωB97M-V is off by a mean of 0.13 eV (2.7%), but that is too few to judge. It gave no value for 1 more. Its mean signed error is -2.0%, and its largest is 0.22 eV. Its differences between related molecules are 17% off, and 5 of the 5 that are clearly not zero have the right sign. The other methods' mean errors are PBE0-D3(BJ) 11.1% on 14, r²SCAN-D4 15.0% on 14, B2GP-PLYP-D3(BJ) 5.4% on 14, CCSD(T) 1.2% on 14.", "On 16 measured thresholds of dissociative ionisation (of halomethanes, three hydrides and three carbonyls), ωB97M-V is off by a mean of 0.25 eV (2.1%), which passes the limit of 3% that was set beforehand, as do its trends. It had no case like this one, so this counts as unchecked.", "Vertical affinities and the other thresholds have no check of their own."], "check_of_the_search": "120 of these molecules, of up to 25 atoms, were drawn at random and calculated again from other starts, with twice the search. Of 63 main-group ones, 59 kept their ionisation energies and adiabatic affinity within 0.05 eV (about 0.5% of an ionisation energy), and in 1 a value changed by over 0.2 eV or only one search found the ion. Of 57 with a transition metal, 54 kept their ionisation energies and adiabatic affinity within 0.05 eV (about 0.5% of an ionisation energy), and in none a value changed by over 0.2 eV or only one search found the ion.", "check_in_a_second_code": "Psi4 1.11 repeated ωB97M-V's single points for 56 small molecules drawn at random, from its own first guess and with no search for the electronic state. Of 99 adiabatic ionisation energies and affinities, 88 agree within 0.02 eV (about 0.2% of an ionisation energy, or 1% of an affinity), and 9 differ by over 0.1 eV. In 8 of those Psi4's total energies are the higher, as they would be if it stopped in a higher state. The median difference is 0.3 meV. ", "doubts": ["Some of these results are doubtful; see the notes after them."], "ionisation": {"vertical_ionisation_energy": {"eV": {"ωB97M-V": 11.89, "PBE0-D3(BJ)": 11.72, "r²SCAN-D4": 11.59, "B2GP-PLYP-D3(BJ)": 12.92, "CCSD(T)": 12.05}, "agreement": "They agree on its sign, and span 1.33 eV (11% of ωB97M-V's).", "of_which_eV": {"spin–orbit": 0.0}}, "adiabatic_ionisation_energy": {"eV": {"ωB97M-V": 11.4, "PBE0-D3(BJ)": 11.25, "r²SCAN-D4": 11.11, "B2GP-PLYP-D3(BJ)": 12.49, "CCSD(T)": 11.55}, "agreement": "They agree on its sign, and span 1.38 eV (12% of ωB97M-V's).", "of_which_eV": {"zero-point": -0.03, "spin–orbit": 0.0}}, "the_ion's_relaxation_from_the_neutral's_structure_in_ωB97M-V_eV": -0.47, "the_orbital_that_is_emptied_in_ωB97M-V": {"percent_on": {"O 2p": 98}, "rms_radius_Å": 1.5, "without_that_electron_it_is_a": "doublet"}}, "attachment": {"vertical_electron_affinity": {"eV": {"ωB97M-V": 2.6, "PBE0-D3(BJ)": 2.56, "r²SCAN-D4": 2.34, "B2GP-PLYP-D3(BJ)": 1.81, "CCSD(T)": 2.24}, "agreement": "They agree on its sign, and span 0.79 eV (30% of ωB97M-V's).", "of_which_eV": {"spin–orbit": 0.0}}, "adiabatic_electron_affinity": {"eV": {"ωB97M-V": 2.96, "PBE0-D3(BJ)": 2.88, "r²SCAN-D4": 2.68, "B2GP-PLYP-D3(BJ)": 2.24, "CCSD(T)": 2.67}, "agreement": "They agree on its sign, and span 0.72 eV (24% of ωB97M-V's).", "of_which_eV": {"zero-point": 0.03, "spin–orbit": 0.0}}, "anion's_vertical_detachment_energy": {"eV": {"ωB97M-V": 3.27, "PBE0-D3(BJ)": 3.19, "r²SCAN-D4": 2.88, "B2GP-PLYP-D3(BJ)": 2.22, "CCSD(T)": 2.75}, "agreement": "They agree on its sign, and span 1.05 eV (32% of ωB97M-V's).", "of_which_eV": {"spin–orbit": 0.0}}, "the_ion's_relaxation_from_the_neutral's_structure_in_ωB97M-V_eV": -0.33, "the_extra_electron's_orbital_in_the_relaxed_anion_in_ωB97M-V": {"percent_on": {"V 3d": 70, "V 4s": 17, "O 2p": 11}, "rms_radius_Å": 1.2, "without_that_electron_it_is_a": "singlet"}}, "breaking": {"a_threshold_is": "The least energy that an electron has to bring, for two parts at rest in their lowest forms. An ion can appear later than that, since no barrier or rate of breaking is calculated, and attachment happens only at the molecule's resonances, which aren't calculated either. A negative threshold means that the step gives out energy. To break a bond into neutrals or an ion pair, an electron usually has to excite the molecule first, which can take several eV more than the energy given. Only the breaks that are listed were calculated, and another, such as one within a ligand or the loss of H2 or HX, may need less.", "breaks": [{"parts": [{"species": "VOF", "name": "fluorooxovanadium", "spins": {"VOF": "triplet", "VOF⁺": "doublet", "VOF⁻": "quartet"}, "in_ωB97M-V_eV": {"adiabatic ionisation energy": 8.87, "adiabatic electron affinity": 1.51}}, {"species": "O", "name": "oxygen atom", "spins": {"O": "triplet", "O⁺": "quartet", "O⁻": "doublet"}, "in_ωB97M-V_eV": {"adiabatic ionisation energy": 13.79, "adiabatic electron affinity": 1.47}}], "thresholds": [{"bond dissociation energy at 0 K": "VO2F → VOF + O", "eV": {"ωB97M-V": 5.1, "PBE0-D3(BJ)": 5.18, "r²SCAN-D4": 6.13, "B2GP-PLYP-D3(BJ)": 6.19, "CCSD(T)": 5.93}, "agreement": "They agree on its sign, and span 1.09 eV (21% of ωB97M-V's).", "of_which_eV": {"zero-point": -0.12, "spin–orbit": 0.0}}, {"dissociative ionisation": "e⁻ + VO2F → VOF⁺ + O + 2 e⁻", "eV": {"ωB97M-V": 13.97, "PBE0-D3(BJ)": 14.03, "r²SCAN-D4": 14.62, "B2GP-PLYP-D3(BJ)": 14.77, "CCSD(T)": 14.56}, "agreement": "They agree on its sign, and span 0.80 eV (6% of ωB97M-V's).", "of_which_eV": {"zero-point": -0.09, "spin–orbit": 0.0}, "dissociation_energy_of_VO2F⁺_into_these_in_ωB97M-V_eV": 2.57}, {"dissociative ionisation": "e⁻ + VO2F → VOF + O⁺ + 2 e⁻", "eV": {"ωB97M-V": 18.88, "PBE0-D3(BJ)": 19.01, "r²SCAN-D4": 19.82, "B2GP-PLYP-D3(BJ)": 19.84, "CCSD(T)": 19.43}, "agreement": "They agree on its sign, and span 0.96 eV (5% of ωB97M-V's).", "of_which_eV": {"zero-point": -0.12, "spin–orbit": 0.0}, "dissociation_energy_of_VO2F⁺_into_these_in_ωB97M-V_eV": 7.49}, {"dissociative attachment": "e⁻ + VO2F → VOF⁻ + O", "eV": {"ωB97M-V": 3.58, "PBE0-D3(BJ)": 3.53, "r²SCAN-D4": 4.35, "B2GP-PLYP-D3(BJ)": 4.7, "CCSD(T)": 4.32}, "agreement": "They agree on its sign, and span 1.17 eV (33% of ωB97M-V's).", "of_which_eV": {"zero-point": -0.13, "spin–orbit": 0.0}, "dissociation_energy_of_VO2F⁻_into_these_in_ωB97M-V_eV": 6.54}, {"dissociative attachment": "e⁻ + VO2F → VOF + O⁻", "eV": {"ωB97M-V": 3.63, "PBE0-D3(BJ)": 3.82, "r²SCAN-D4": 4.64, "B2GP-PLYP-D3(BJ)": 4.82, "CCSD(T)": 4.53}, "agreement": "They agree on its sign, and span 1.19 eV (33% of ωB97M-V's).", "of_which_eV": {"zero-point": -0.12, "spin–orbit": 0.0}, "dissociation_energy_of_VO2F⁻_into_these_in_ωB97M-V_eV": 6.59}, {"ion pair": "e⁻ + VO2F → VOF⁺ + O⁻ + e⁻", "eV": {"ωB97M-V": 12.5, "PBE0-D3(BJ)": 12.67, "r²SCAN-D4": 13.13, "B2GP-PLYP-D3(BJ)": 13.39, "CCSD(T)": 13.17}, "agreement": "They agree on its sign, and span 0.89 eV (7% of ωB97M-V's).", "of_which_eV": {"zero-point": -0.09, "spin–orbit": 0.0}}]}, {"parts": [{"species": "VO2", "name": "vanadium dioxide", "spins": {"VO2": "doublet", "VO2⁺": "singlet", "VO2⁻": "triplet"}, "in_ωB97M-V_eV": {"adiabatic ionisation energy": 8.77, "adiabatic electron affinity": 1.93}}, {"species": "F", "name": "fluorine atom", "spins": {"F": "doublet", "F⁺": "triplet", "F⁻": "singlet"}, "in_ωB97M-V_eV": {"adiabatic ionisation energy": 17.43, "adiabatic electron affinity": 3.34}}], "thresholds": [{"bond dissociation energy at 0 K": "VO2F → VO2 + F", "eV": {"ωB97M-V": 5.52, "PBE0-D3(BJ)": 5.49, "r²SCAN-D4": 5.87, "B2GP-PLYP-D3(BJ)": 6.11, "CCSD(T)": 5.94}, "agreement": "They agree on its sign, and span 0.62 eV (11% of ωB97M-V's).", "of_which_eV": {"zero-point": -0.08, "spin–orbit": 0.0}}, {"dissociative ionisation": "e⁻ + VO2F → VO2⁺ + F + 2 e⁻", "eV": {"ωB97M-V": 14.29, "PBE0-D3(BJ)": 14.26, "r²SCAN-D4": 14.42, "B2GP-PLYP-D3(BJ)": 13.89, "CCSD(T)": 14.22}, "agreement": "They agree on its sign, and span 0.53 eV (4% of ωB97M-V's).", "of_which_eV": {"zero-point": -0.06, "spin–orbit": 0.0}, "dissociation_energy_of_VO2F⁺_into_these_in_ωB97M-V_eV": 2.89}, {"dissociative ionisation": "e⁻ + VO2F → VO2 + F⁺ + 2 e⁻", "eV": {"ωB97M-V": 22.95, "PBE0-D3(BJ)": 22.92, "r²SCAN-D4": 23.39, "B2GP-PLYP-D3(BJ)": 23.47, "CCSD(T)": 23.26}, "agreement": "They agree on its sign, and span 0.55 eV (2% of ωB97M-V's).", "of_which_eV": {"zero-point": -0.08, "spin–orbit": 0.0}, "dissociation_energy_of_VO2F⁺_into_these_in_ωB97M-V_eV": 11.56}, {"dissociative attachment": "e⁻ + VO2F → VO2⁻ + F", "eV": {"ωB97M-V": 3.59, "PBE0-D3(BJ)": 3.5, "r²SCAN-D4": 3.88, "B2GP-PLYP-D3(BJ)": 4.35, "CCSD(T)": 4.02}, "agreement": "They agree on its sign, and span 0.85 eV (24% of ωB97M-V's).", "of_which_eV": {"zero-point": -0.1, "spin–orbit": 0.0}, "dissociation_energy_of_VO2F⁻_into_these_in_ωB97M-V_eV": 6.55}, {"dissociative attachment": "e⁻ + VO2F → VO2 + F⁻", "eV": {"ωB97M-V": 2.19, "PBE0-D3(BJ)": 2.27, "r²SCAN-D4": 2.58, "B2GP-PLYP-D3(BJ)": 2.75, "CCSD(T)": 2.6}, "agreement": "They agree on its sign, and span 0.56 eV (26% of ωB97M-V's).", "of_which_eV": {"zero-point": -0.08, "spin–orbit": 0.0}, "dissociation_energy_of_VO2F⁻_into_these_in_ωB97M-V_eV": 5.15}, {"ion pair": "e⁻ + VO2F → VO2⁺ + F⁻ + e⁻", "eV": {"ωB97M-V": 10.96, "PBE0-D3(BJ)": 11.04, "r²SCAN-D4": 11.14, "B2GP-PLYP-D3(BJ)": 10.54, "CCSD(T)": 10.88}, "agreement": "They agree on its sign, and span 0.60 eV (5% of ωB97M-V's).", "of_which_eV": {"zero-point": -0.06, "spin–orbit": 0.0}}]}], "notes": ["In ωB97M-V the lowest dissociative ionisation here is e⁻ + VO2F → VOF⁺ + O + 2 e⁻, at 13.97 eV. Another is lower in r²SCAN-D4, B2GP-PLYP-D3(BJ) and CCSD(T).", "In ωB97M-V the lowest dissociative attachment here is e⁻ + VO2F → VO2 + F⁻, at 2.19 eV. It's the lowest in the other methods too."]}, "structures": [{"species": "VO2F", "spin": "singlet", "starts_relaxed": {"by the learned potential": 16, "by DFT": 5}, "in_ωB97X-D3(BJ)": {"parts": [{"part": "V", "count": 1, "Hirshfeld_charge_e": 0.86}, {"part": "O", "count": 2, "distances_Å": {"V–O": 1.567}, "Hirshfeld_charge_e": -0.31}, {"part": "F", "count": 1, "distances_Å": {"V–F": 1.765}, "Hirshfeld_charge_e": -0.25}], "angles_degrees": {"F–V–O": [121], "O–V–O": [111]}, "zero_point_energy_eV": 0.233, "harmonic_wavenumbers_cm⁻¹": "118 250 384 743 1125 1137", "atoms_Å": "V 0.000 0.000 0.000; O 0.974 -0.806 -0.926; O 0.235 1.543 -0.137; F -0.601 -0.695 1.508"}}, {"species": "VO2F⁺", "spin": "doublet", "⟨S²⟩_in_ωB97M-V": 0.82, "starts_relaxed": {"by the learned potential": 20, "by DFT": 8}, "in_ωB97X-D3(BJ)": {"parts": [{"part": "V", "count": 1, "Hirshfeld_charge_e": 1.13, "Hirshfeld_spin": -0.26}, {"part": "O", "count": 1, "distances_Å": {"V–O": 1.534}, "Hirshfeld_charge_e": -0.05, "Hirshfeld_spin": 0.35}, {"part": "O", "count": 1, "distances_Å": {"V–O": 1.68}, "Hirshfeld_charge_e": 0.02, "Hirshfeld_spin": 0.92}, {"part": "F", "count": 1, "distances_Å": {"V–F": 1.684}, "Hirshfeld_charge_e": -0.1, "Hirshfeld_spin": -0.01}], "angles_degrees": {"F–V–O": [112, 114], "O–V–O": [99]}, "zero_point_energy_eV": 0.206, "harmonic_wavenumbers_cm⁻¹": "193 255 278 639 861 1090", "atoms_Å": "V 0.000 0.000 0.000; O 1.189 -0.665 -0.704; O 0.542 1.590 -0.020; F -0.239 -0.616 1.549"}}, {"species": "VO2F⁻", "spin": "doublet", "⟨S²⟩_in_ωB97M-V": 0.76, "starts_relaxed": {"by the learned potential": 20, "by DFT": 8}, "in_ωB97X-D3(BJ)": {"parts": [{"part": "V", "count": 1, "Hirshfeld_charge_e": 0.38, "Hirshfeld_spin": 1.03}, {"part": "O", "count": 2, "distances_Å": {"V–O": 1.631}, "Hirshfeld_charge_e": -0.51, "Hirshfeld_spin": -0.02}, {"part": "F", "count": 1, "distances_Å": {"V–F": 1.842}, "Hirshfeld_charge_e": -0.35, "Hirshfeld_spin": 0.01}], "angles_degrees": {"F–V–O": [121], "O–V–O": [118]}, "zero_point_energy_eV": 0.202, "harmonic_wavenumbers_cm⁻¹": "120 228 322 603 980 1004", "atoms_Å": "V 0.000 0.000 0.000; O -1.140 -1.166 0.017; O -0.328 1.381 -0.803; F 1.609 -0.236 0.864"}}], "notes_on_the_results": {"doubts": ["ωB97M-V is 0.91 eV from CCSD(T) for e⁻ + VO2F → VOF + O⁻ (and over 0.35 eV for the vertical electron affinity, the anion's vertical detachment energy and 8 more thresholds), so the main value is unsure.", "CCSD(T) is unsure, since its triples move it by 1.46 eV for e⁻ + VO2F → VOF + O⁺ + 2 e⁻ (and over 0.6 eV for the anion's vertical detachment energy and 7 more thresholds).", "The double hybrid lies 1.09 eV outside the other functionals' range for the adiabatic ionisation energy (and over 0.6 eV for the anion's vertical detachment energy and the vertical ionisation energy). Either side may be wrong, as where one determinant describes a species badly.", "In the reference determinant of CCSD(T), VO2F⁺ is a mixture of spins (⟨S²⟩ is 0.97, against 0.75 for a pure doublet), which makes CCSD(T) and B2GP-PLYP-D3(BJ) less sure.", "In the reference determinant of CCSD(T), VO2F⁺ at the neutral's structure is a mixture of spins (⟨S²⟩ is 0.98, against 0.75 for a pure doublet), which makes CCSD(T) and B2GP-PLYP-D3(BJ) less sure."]}, "run_times": ["search over shapes, conformers and spins, with the learned potential OrbMol-v2, 3 runs (3 to 4 atoms): 11 to 16 s each on 4 vCPUs (AMD EPYC).", "ωB97X-D3(BJ) relaxations of a neutral species, with its vibrations, and its single points in four functionals and with spin–orbit coupling, and its ions at that structure, its Hartree–Fock orbitals and its dipole in small fields, in PySCF, 5 runs (1 to 4 atoms): 14 to 496 s each on 4 vCPUs (AMD EPYC).", "CCSD(T) in a quadruple-zeta basis, in PySCF, 12 runs (3 to 4 atoms): 31 to 667 s each on 8 vCPUs (AMD EPYC).", "search over the ions' shapes, conformers and spins, with the learned potential OrbMol-v2, 3 runs (3 to 4 atoms): 20 to 29 s each on 4 vCPUs (AMD EPYC).", "ωB97X-D3(BJ) relaxations of a cation, with its vibrations, and its single points in four functionals and with spin–orbit coupling, in PySCF, 5 runs (1 to 4 atoms): 7 to 272 s each on 4 vCPUs (AMD EPYC).", "ωB97X-D3(BJ) relaxations of an anion, with its vibrations, and its single points in four functionals and with spin–orbit coupling, in PySCF, 5 runs (1 to 4 atoms): 10 to 409 s each on 4 vCPUs (AMD EPYC).", "CCSD(T) in a quadruple-zeta basis, in PySCF, 6 runs (1 atoms): 5 to 10 s each on 4 vCPUs (AMD EPYC)."]}